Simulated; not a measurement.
{"formula": "Ca5Cu2Ga", "space_group": "I4/mcm", "property": "Bader charges", "method": {"name": "r²SCAN, with Bader's analysis of the density", "program": "our DFT code", "known_error": "In our tests on over 100 crystals, our DFT code's and VASP's mean charges of an element differed by 0.01 e in the median, and by about 0.3 e at most, in perchlorates, where our DFT code's match a calculation with all the electrons."}, "notes": ["Sites are numbered by element in the order of the structure's list, and are given only where an element's atoms differ by 0.05 e or more.", "A Bader charge is not an oxidation state: in a salt it's usually smaller, and in an alloy it also counts how the atoms share the space.", "Our own script averages the atoms' charges, and gives any maximum of the density on a bond between two like atoms of a non-metal or metalloid to those atoms.", "Electrons between the atoms, as in an electride, count as an atom's unless the density has a maximum there."], "structure": {"cell": {"a": 7.744, "c": 14.64}, "sites": [["Ca", "4c", 0, 0, 0], ["Ca", "16l", 0.175, 0.675, 0.143], ["Cu", "8h", 0.3906, 0.8906, 0], ["Ga", "4a", 0, 0, 0.25]], "relaxed_in": "r²SCAN", "starting_structure": "a calculated one from the Alexandria database"}, "values": {"mean_charges_e": {"Ca": 1.25, "Cu": -1.7, "Ga": -2.85}, "charges_of_unlike_sites_e": {"Ca1": 1.2, "Ca2": 1.26}, "mean_basin_volumes_Å3": {"Ca": 17.5, "Cu": 36.1, "Ga": 59.9}}, "ground_state": {"method": "r²SCAN", "program": "our DFT code", "energy_above_hull_meV_per_atom": 6, "magnetic_order": "none"}, "run_times": {"this_property": ["Our DFT code, r²SCAN single point with Bader charges (16 atoms, 200 k-points): 39 s on 4 vCPUs (AMD EPYC)."]}}